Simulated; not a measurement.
{"formula": "FeAl2TeO8", "space_group": "Cmmm", "property": "electric field gradients and quadrupole couplings", "method": {"name": "r²SCAN+U (U = 2.5 eV on Fe)", "program": "dft", "known_error": "In our tests on 74 crystals, none a known magnet or with a U, 83 quadrupole couplings lay typically 10% from the measured ones, but small ones can be far off, and in four salts with nearly degenerate d orbitals Fe's Mössbauer splittings were mostly 1.6 to 3 times too large."}, "notes": ["The gradients are for atoms at rest. Vzz is the tensor's principal value of largest size. A coupling is the size of eQVzz/h, for the isotope's tabulated quadrupole moment Q (Stone, IAEA, INDC(NDS)-0833, 2021). A site's number counts its element's sites in the structure's order.", "Spin–orbit coupling is left out, which can move the gradients at and beside Te. In our tests it moved some heavy elements' by next to nothing, and Bi's in Bi₂Se₃ by over half.", "The gradients are those of the magnetic state, whose order, uneven filling of the orbitals or slight distortion can give a site a gradient or an asymmetry that the structure's symmetry forbids. Where it makes a site's atoms differ, the largest is given. An NQR line leaves out the hyperfine field of that order, which would split it.", "The remaining notes are on the crystal's structure and ground state.", "In our tests on oxides, the gap in r²SCAN with a U missed measured ones by 0.5 eV on average, and was about as often too wide as too narrow.", "r²SCAN+U can choose the wrong magnetic order, or give one to a crystal that really has none."], "caution": "The crystal's structure or ground state is in some doubt; see the notes after the results.", "values": {"sites": {"Fe": {"Vzz_1e21_V_per_m2": 10.8, "asymmetry": 0.36}, "Al": {"Vzz_1e21_V_per_m2": 1.6, "asymmetry": 0.62, "Vzz_axis": "along b (towards a neighbouring O)", "isotope": "27Al", "quadrupole_coupling_size_MHz": 5.68, "highest_NQR_line_MHz": 1.6}, "Te": {"Vzz_1e21_V_per_m2": 4.96, "asymmetry": 0.07}, "O1": {"Vzz_1e21_V_per_m2": 9.78, "asymmetry": 0.77, "isotope": "17O", "quadrupole_coupling_size_MHz": 6.05, "highest_NQR_line_MHz": 1.66}, "O2": {"Vzz_1e21_V_per_m2": 10.5, "asymmetry": 0.72, "isotope": "17O", "quadrupole_coupling_size_MHz": 6.47, "highest_NQR_line_MHz": 1.79}, "O3": {"Vzz_1e21_V_per_m2": -13.0, "asymmetry": 0.55, "isotope": "17O", "quadrupole_coupling_size_MHz": 8.05, "highest_NQR_line_MHz": 2.3}}}, "structure": {"cell": {"a": 6.142, "b": 6.376, "c": 5.813}, "sites": [["Fe", "2a", 0, 0, 0], ["Al", "4l", 0, 0.5, 0.2406], ["Te", "2d", 0, 0, 0.5], ["O", "4g", 0.3005, 0, 0], ["O", "4h", 0.3105, 0, 0.5], ["O", "8n", 0, 0.1952, 0.2476]], "relaxed_in": "r²SCAN+U (U = 2.5 eV on Fe)", "starting_structure": "a calculated one from the Alexandria database"}, "ground_state": {"method": "r²SCAN+U", "program": "dft", "energy_above_hull_meV_per_atom": 90, "magnetic_order": "antiferromagnetic"}, "notes_on_the_results": {"notes": ["By Löwdin's projections, Al's p orbital along the axis of Vzz holds 0.43 electrons, and the two across it 0.42 each on average. These counts move charge from anions to cations, so they compare only between sites with like neighbours, and to about 0.03 electron. In our tests an imbalance of under 0.2 electron followed the gradient poorly.", "The remaining notes are on the crystal's structure and ground state.", "The electrons with a U may settle in several states, and this is the lowest that a search found in this cell."]}, "run_times": {"this_property": ["r²SCAN+U single point with electric field gradients (24 atoms, 210 k-points, spin-polarised): 24 s on 16 vCPUs (AMD EPYC).", "r²SCAN+U single point (24 atoms, 210 k-points, spin-polarised): 33 s on 16 vCPUs (AMD EPYC).", "Together these used 15 vCPU-minutes."]}}